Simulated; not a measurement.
{"formula": "Ba2Cu2TeSeF2", "space_group": "P4mm", "property": "large polarons", "method": {"name": "r²SCAN, by Fröhlich's model and Feynman's solution of it, from the band masses, the Born charges and the vibrations at Γ", "program": "dft", "known_error": "In our tests on six simple semiconductors and halides, the electrons' coupling lay within 20% of the value that follows from measurements in five (listed by Devreese, arXiv:cond-mat/0004497) and was half of it in CuCl (whose measured phonon we took from memory), and holes, edges of d or f bands and compounds of Pb, Bi or Po weren't tested."}, "notes": ["Spin–orbit coupling is left out. Where an edge is made of the levels of Te or Se, other than s levels, it can change that carrier's mass severalfold, and the other values change with the mass.", "Masses are in electron masses, at the polar phonons' energy from each band edge, and α is the Fröhlich coupling. The model leaves out short-range forces, which can trap a carrier whatever its α.", "The remaining notes are on the crystal's structure and ground state.", "r²SCAN puts Cu's and Ag's filled d levels too high, so such a compound's gap is typically 0.6 to 1.1 eV too narrow, and can close.", "With spin–orbit coupling a gap in r²SCAN is usually too narrow, so it needn't be nearer the real one than the gap without."], "caution": "Some of these results are doubtful; see the notes after them.", "structure": {"cell": {"a": 4.319, "c": 9.325}, "sites": [["Ba", "1a", 0, 0, 0], ["Ba", "1b", 0.5, 0.5, 0.3269], ["Cu", "2c", 0.5, 0, 0.6851], ["Te", "1a", 0, 0, 0.5212], ["Se", "1b", 0.5, 0.5, 0.8331], ["F", "2c", 0.5, 0, 0.1657]], "relaxed_in": "r²SCAN", "starting_structure": "a calculated one from the Open Quantum Materials Database"}, "values": {"electron_frohlich_coupling": null, "electron_polaron_binding_meV": null, "electron_polaron_mass_m_e": null, "hole_frohlich_coupling": null, "hole_polaron_binding_meV": null, "hole_polaron_mass_m_e": null, "mean_longitudinal_polar_phonon_meV": null}, "ground_state": {"method": "r²SCAN", "program": "dft", "energy_above_hull_meV_per_atom": 7, "magnetic_order": "none"}, "notes_on_the_results": {"notes": ["A vibration at Γ is imaginary, at 29i cm⁻¹, so the crystal would distort. That vibration's kinetic energy is 73% Cu and 15% Te.", "ε∞ is 5.79. What follows is for the undistorted crystal, and leaves out any vibration that stays imaginary with the long wave's own field. By the others, 1/ε∞ − 1/ε₀, as a mean over directions, is 0.0986. The longitudinal polar modes that screen most lie between 16 and 40 meV. Of all this, only ε∞ counts as a value.", "Electrons, at Γ: the conductivity mass is 0.37, and α uses ⟨√m⟩² = 0.42. Summed over the polar modes, α is 1.54, and with a mean phonon of 26 meV the length √(ħ/2mω) is 18.6 Å. The polaron is bound by 41.4 meV, and its mass is 0.51. By direction and band, the masses run from about 0.27 to 1.3 or more, so one mass stands for them only roughly. None of these numbers for the electrons counts as a value, since the crystal would distort.", "Holes, at Γ: the conductivity mass is 1.4, and α uses ⟨√m⟩² = 1.3, over 2 bands. Summed over the polar modes, α is 2.90, and with a mean phonon of 27 meV the length √(ħ/2mω) is 10.3 Å. The polaron is bound by 80.7 meV, and its mass is 7.8. With the band's anisotropy, the coupling is taken to add to the polaron's mass as α = 5.68 would in a round band. The bands' mixing, which is left out, would make the polaron heavier. By direction and band, the masses run from about 0.26 to 170 or more, so one mass stands for them only roughly. The polaron's mass is unsure, since at so strong a coupling it rises steeply with any error in α, and the carrier may trap itself. None of these numbers for the holes counts as a value, since the crystal would distort, and since in some directions their band turns back short of the energy at which its mass is fitted, which can make the conductivity mass several times too light.", "With so narrow a calculated gap, ε∞ and a light band's mass can be far off, and the polarons' values with them."]}, "run_times": {"this_property": ["r²SCAN DFPT Γ-point phonons, permittivity and Born charges with their ground state (8 atoms, 128 k-points, 432-point k-mesh for the density and further k-points of its own for the field's response): 1.7 min on 16 vCPUs (Intel Xeon).", "r²SCAN DFPT Γ-point phonons with their ground state (8 atoms, 512 k-points): 50 s on 16 vCPUs (AMD EPYC).", "r²SCAN single point with band energies (8 atoms, 64 k-points, bands at 49 k-points): 16 s on 4 vCPUs (AMD EPYC).", "Together these used 42 vCPU-minutes."]}}